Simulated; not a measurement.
{"formula": "Rb3PuBr7", "space_group": "Cm", "property": "orbital make-up of the electronic states", "method": {"name": "r²SCAN+U (U = 1 eV on Pu), with Löwdin's projections of the states", "program": "dft", "known_error": "We haven't tested it with a U on an f shell, and without a U another choice of orbitals often changes a share by 10 to 60% of itself, and typically moves a centre by 0.1 eV, or by 0.3 for an early metal's d and 0.7 for a metal's p."}, "notes": ["The DFT code projects the states on free atoms' orbitals, made orthogonal by Löwdin's method, and our own script averages over energy, so counts and shares are approximate.", "A shell's centre is the mean energy of the middle 80% of its filled states, over all its element's atoms, and its marks are the means around their 10% and 90% points. Its count includes its share of the bonds, so a formally empty shell has one too.", "Energies are from the valence-band top, and states are counted down to −12 eV, or −17 for Rb 4p, Pu 6d and Br 4p. A shell may have gaps between its marks, so its centre is a mean and needn't be a level. Weight in a distant band can pull a mark far out, and the centre too.", "The U lowers the filled states of the shell that it acts on and raises the empty ones, so these figures depend on its size.", "In reality the 5f states of Pu are much changed by spin–orbit coupling and by correlation, which are left out, so their figures are only a rough guide.", "The shares of the highest filled and the lowest empty state are means over any states that are degenerate with them. Those within 0.3 eV can differ, since a flatter band nearby can outweigh that state.", "The rest of the states lies in shells that aren't named, such as most elements' outer s, or in no orbital, as between the atoms. Most metals' empty p shells aren't projected on, so their neighbours' counts and shares take in part of that weight.", "The d shell of Pu is wide enough to take in part of the neighbours' states, so its weight in the filled states can be too high.", "These states are calculated without spin–orbit coupling, which would split Br 4p and Rb 4p.", "The remaining notes are on the crystal's structure and ground state.", "r²SCAN+U can choose the wrong magnetic order, or give one to a crystal that really has none."], "caution": "The crystal's structure or ground state is in some doubt; see the notes after the results.", "structure": {"cell": {"a": 9.74, "b": 10.44, "c": 9.308, "beta": 108.99}, "sites": [["Rb", "2a", 0, 0, 0], ["Rb", "4b", 0.0695, 0.267, 0.5554], ["Pu", "2a", 0.4897, 0, 0.0752], ["Br", "2a", 0.3639, 0, 0.3082], ["Br", "2a", 0.6058, 0, 0.8397], ["Br", "2a", 0.8857, 0, 0.6198], ["Br", "4b", 0.1748, 0.3123, 0.235], ["Br", "4b", 0.2968, 0.1811, 0.9094]], "relaxed_in": "r²SCAN+U (U = 1 eV on Pu)", "starting_structure": "a calculated one from the Alexandria database"}, "values": {"filled_shells": {"Rb 4p": {"electrons_per_atom": 6.0, "centre_eV": -9.68, "lower_mark_eV": -9.8, "upper_mark_eV": -9.6}, "Pu 6d": {"electrons_per_atom": 2.3, "centre_eV": null, "lower_mark_eV": null, "upper_mark_eV": -1.7}, "Pu 5f": {"electrons_per_atom": 4.9, "centre_eV": -2.07, "lower_mark_eV": -2.6, "upper_mark_eV": -0.8}, "Br 4p": {"electrons_per_atom": 5.5, "centre_eV": -1.4, "lower_mark_eV": -2.6, "upper_mark_eV": -0.3}}, "shares_within_0.3_eV_of_the_valence_band_top_percent": {"Br 4p": 96, "Pu 5f": 1, "the rest": 3}, "shares_within_0.3_eV_of_the_conduction_band_bottom_percent": {"Pu 5f": 81, "Br 4p": 18, "the rest": 2}, "shares_of_the_highest_filled_state_percent": {"Br 4p": 94, "Pu 5f": 4, "the rest": 2}, "shares_of_the_lowest_empty_state_percent": {"Pu 5f": 92, "Br 4p": 7, "the rest": 1}}, "ground_state": {"method": "r²SCAN+U", "program": "dft", "energy_above_hull_meV_per_atom": 52, "magnetic_order": "antiferromagnetic", "kind_of_order_is_decided_in_this_method": false}, "notes_on_the_results": {"notes": ["Part of Pu 6d lies far down, among the s bands, which pull its lower mark down to −13.9 eV, and can pull its centre too, which comes out at −4.42 eV, so neither is given as a value.", "The highest energy at which Rb 4p holds most of the states is −9.52 eV, and the next band begins 6.40 eV above that.", "The remaining notes are on the crystal's structure and ground state.", "The crystal's relaxation moved far from the starting structure.", "The ground state's moments on plutonium are the spins alone, without the orbital moments that spin–orbit coupling brings. The real moments on plutonium, and their order, may be quite different, or they may vanish.", "The magnetic order is undecided, since the lowest states are too close to rank with confidence. The spins lie 7.1 Å or more apart and hardly couple, so they would be paramagnetic at all but the lowest temperatures.", "The electrons with a U may settle in several states, and this is the lowest that a search found in this cell."]}, "run_times": {"this_property": ["r²SCAN+U single point with density of states (22 atoms, 48 k-points, 252-point k-mesh for the density of states, spin-polarised): 8.3 min on 16 vCPUs (Intel Xeon)."]}}